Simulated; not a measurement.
{"series": "on amorphous SiO₂ with 4.1 OH per nm²: AlEt₃ monomer loses one Et after another, the first as it arrives from the gas", "what_changes": "the number of ligands already lost", "about": "These values are gathered from the members' own records, and the series may have further members that aren't given here. A pair of members is compared in the methods that have both. The methods disagree on it if two put it in opposite orders, each by more than any stated margin, and it's otherwise too close to tell if one is within that margin. Signs are counted likewise. A percentage is null where the mean size is within the margin. Agreement between methods doesn't show that they're right.", "quantities": [{"quantity": "the barrier from the lowest earlier minimum on the surface to the saddle, in eV", "methods_and_checks": ["Plane-wave PAW DFT on slabs in the DFT code, with no zero-point terms. A learned potential proposed the structures, r²SCAN+rVV10 converged them, and any other method is a single point on those. This sort of step missed our check against measurements. Against 4 measured apparent activation energies, of silanes with silica's OH and of water with Al–CH₃, with zero-point terms added, r²SCAN+rVV10 was off by 0.27 eV on average (31% of their mean size), and too low in 2. On the same structures the error was 0.26 eV (30%) in HSE06-D3(BJ), 0.28 eV (33%) in rev-vdW-DF2, 0.48 eV (56%) in RPBE. Of 5 differences over 0.3 eV between those cases, r²SCAN+rVV10 had the right sign in 3, and was off by 0.45 eV (55%) on average. One reference was measured in supercritical CO₂, and one is our slope through two measured rates. No barrier of a metal precursor, or on a nitride, was checked. As a rough test of energies, one molecule's ligand exchanges in r²SCAN+rVV10 released this share of a whole cycle's measured heat, which includes the film's condensation: 72% for Al₂O₃. RPBE has no dispersion term, so can put a state that dispersion binds, as it does a large adsorbed molecule, far too high. The methods' agreement is therefore also counted without it. A value “on a cluster” is a hybrid's on the slab, corrected to the named method on a cluster that is cut from it, and so isn't independent of that hybrid's."], "members": [{"member": "1", "note": "Its own record lists a doubt. Its first exchange was kept to paired silanols, and so may be at another site than that exchange's own record has. Its path starts with a bond already parted, so its barrier may be only a later part's. It lies at whichever site of one amorphous patch its own search chose, so a difference from another member can be that of their sites.", "r²SCAN+rVV10": 0.54, "CCSD(T) on a cluster": 0.62, "HSE06-D3(BJ)": 0.56, "rev-vdW-DF2": 0.49, "RPBE": 0.62, "ωB97M-V": 0.6}, {"member": "2", "note": "Its own record lists a doubt. Its step draws two distant sites together, and its energies may be far lower at a closer pair. Its first exchange was kept to paired silanols, and so may be at another site than that exchange's own record has. It lies at whichever site of one amorphous patch its own search chose, so a difference from another member can be that of their sites.", "r²SCAN+rVV10": 1.29, "CCSD(T) on a cluster": 1.6, "HSE06-D3(BJ)": 1.44, "rev-vdW-DF2": 1.38, "RPBE": 1.29, "ωB97M-V": 1.56}], "agreement": {"margin": 0.03, "all methods but CCSD(T) on a cluster and RPBE": {"on_each_member's_sign": {"agree": 2, "disagree": 0}, "on_each_pair's_order": {"agree": 1, "disagree": 0}}, "all methods": {"on_each_member's_sign": {"agree": 2, "disagree": 0}, "on_each_pair's_order": {"agree": 1, "disagree": 0}}, "HSE06-D3(BJ) against r²SCAN+rVV10": {"on_each_member's_sign": {"agree": 2, "disagree": 0}, "on_each_pair's_order": {"agree": 1, "disagree": 0}, "mean_difference": 0.085, "mean_absolute_difference_as_percent_of_the_mean_size": 9.3, "mean_absolute_difference_in_changes_between_members_as_percent_of_their_mean_size": 17.3}, "rev-vdW-DF2 against r²SCAN+rVV10": {"on_each_member's_sign": {"agree": 2, "disagree": 0}, "on_each_pair's_order": {"agree": 1, "disagree": 0}, "mean_difference": 0.02, "mean_absolute_difference_as_percent_of_the_mean_size": 7.7, "mean_absolute_difference_in_changes_between_members_as_percent_of_their_mean_size": 18.7}, "ωB97M-V against r²SCAN+rVV10": {"on_each_member's_sign": {"agree": 2, "disagree": 0}, "on_each_pair's_order": {"agree": 1, "disagree": 0}, "mean_difference": 0.165, "mean_absolute_difference_as_percent_of_the_mean_size": 18.0, "mean_absolute_difference_in_changes_between_members_as_percent_of_their_mean_size": 28.0}, "CCSD(T) on a cluster against r²SCAN+rVV10": {"on_each_member's_sign": {"agree": 2, "disagree": 0}, "on_each_pair's_order": {"agree": 1, "disagree": 0}, "mean_difference": 0.195, "mean_absolute_difference_as_percent_of_the_mean_size": 21.3, "mean_absolute_difference_in_changes_between_members_as_percent_of_their_mean_size": 30.7}, "RPBE against r²SCAN+rVV10": {"on_each_member's_sign": {"agree": 2, "disagree": 0}, "on_each_pair's_order": {"agree": 1, "disagree": 0}, "mean_difference": 0.04, "mean_absolute_difference_as_percent_of_the_mean_size": 4.4, "mean_absolute_difference_in_changes_between_members_as_percent_of_their_mean_size": 10.7}}}, {"quantity": "the largest rise on the whole way from the reactants to the products, any desorption included, in eV", "methods_and_checks": ["Plane-wave PAW DFT on slabs in the DFT code, with no zero-point terms. A learned potential proposed the structures, r²SCAN+rVV10 converged them, and any other method is a single point on those. This sort of step missed our check against measurements. Against 4 measured apparent activation energies, of silanes with silica's OH and of water with Al–CH₃, with zero-point terms added, r²SCAN+rVV10 was off by 0.27 eV on average (31% of their mean size), and too low in 2. On the same structures the error was 0.26 eV (30%) in HSE06-D3(BJ), 0.28 eV (33%) in rev-vdW-DF2, 0.48 eV (56%) in RPBE. Of 5 differences over 0.3 eV between those cases, r²SCAN+rVV10 had the right sign in 3, and was off by 0.45 eV (55%) on average. One reference was measured in supercritical CO₂, and one is our slope through two measured rates. No barrier of a metal precursor, or on a nitride, was checked. As a rough test of energies, one molecule's ligand exchanges in r²SCAN+rVV10 released this share of a whole cycle's measured heat, which includes the film's condensation: 72% for Al₂O₃. RPBE has no dispersion term, so can put a state that dispersion binds, as it does a large adsorbed molecule, far too high. The methods' agreement is therefore also counted without it. A value “on a cluster” is a hybrid's on the slab, corrected to the named method on a cluster that is cut from it, and so isn't independent of that hybrid's."], "members": [{"member": "1", "note": "Its own record lists a doubt. Its first exchange was kept to paired silanols, and so may be at another site than that exchange's own record has. Its path starts with a bond already parted, so its barrier may be only a later part's. It lies at whichever site of one amorphous patch its own search chose, so a difference from another member can be that of their sites.", "r²SCAN+rVV10": 0.54, "CCSD(T) on a cluster": 0.62, "HSE06-D3(BJ)": 0.56, "rev-vdW-DF2": 0.49, "RPBE": 0.62, "ωB97M-V": 0.6}, {"member": "2", "note": "Its own record lists a doubt. Its step draws two distant sites together, and its energies may be far lower at a closer pair. Its first exchange was kept to paired silanols, and so may be at another site than that exchange's own record has. It lies at whichever site of one amorphous patch its own search chose, so a difference from another member can be that of their sites.", "r²SCAN+rVV10": 1.29, "CCSD(T) on a cluster": 1.6, "HSE06-D3(BJ)": 1.44, "rev-vdW-DF2": 1.38, "RPBE": 1.29, "ωB97M-V": 1.56}], "agreement": {"margin": 0.03, "all methods but CCSD(T) on a cluster and RPBE": {"on_each_member's_sign": {"agree": 2, "disagree": 0}, "on_each_pair's_order": {"agree": 1, "disagree": 0}}, "all methods": {"on_each_member's_sign": {"agree": 2, "disagree": 0}, "on_each_pair's_order": {"agree": 1, "disagree": 0}}, "HSE06-D3(BJ) against r²SCAN+rVV10": {"on_each_member's_sign": {"agree": 2, "disagree": 0}, "on_each_pair's_order": {"agree": 1, "disagree": 0}, "mean_difference": 0.085, "mean_absolute_difference_as_percent_of_the_mean_size": 9.3, "mean_absolute_difference_in_changes_between_members_as_percent_of_their_mean_size": 17.3}, "rev-vdW-DF2 against r²SCAN+rVV10": {"on_each_member's_sign": {"agree": 2, "disagree": 0}, "on_each_pair's_order": {"agree": 1, "disagree": 0}, "mean_difference": 0.02, "mean_absolute_difference_as_percent_of_the_mean_size": 7.7, "mean_absolute_difference_in_changes_between_members_as_percent_of_their_mean_size": 18.7}, "ωB97M-V against r²SCAN+rVV10": {"on_each_member's_sign": {"agree": 2, "disagree": 0}, "on_each_pair's_order": {"agree": 1, "disagree": 0}, "mean_difference": 0.165, "mean_absolute_difference_as_percent_of_the_mean_size": 18.0, "mean_absolute_difference_in_changes_between_members_as_percent_of_their_mean_size": 28.0}, "CCSD(T) on a cluster against r²SCAN+rVV10": {"on_each_member's_sign": {"agree": 2, "disagree": 0}, "on_each_pair's_order": {"agree": 1, "disagree": 0}, "mean_difference": 0.195, "mean_absolute_difference_as_percent_of_the_mean_size": 21.3, "mean_absolute_difference_in_changes_between_members_as_percent_of_their_mean_size": 30.7}, "RPBE against r²SCAN+rVV10": {"on_each_member's_sign": {"agree": 2, "disagree": 0}, "on_each_pair's_order": {"agree": 1, "disagree": 0}, "mean_difference": 0.04, "mean_absolute_difference_as_percent_of_the_mean_size": 4.4, "mean_absolute_difference_in_changes_between_members_as_percent_of_their_mean_size": 10.7}}}, {"quantity": "the reaction energy, in eV", "methods_and_checks": ["Plane-wave PAW DFT on slabs in the DFT code, with no zero-point terms. A learned potential proposed the structures, r²SCAN+rVV10 converged them, and any other method is a single point on those. This sort of step missed our check against measurements. Against 4 measured apparent activation energies, of silanes with silica's OH and of water with Al–CH₃, with zero-point terms added, r²SCAN+rVV10 was off by 0.27 eV on average (31% of their mean size), and too low in 2. On the same structures the error was 0.26 eV (30%) in HSE06-D3(BJ), 0.28 eV (33%) in rev-vdW-DF2, 0.48 eV (56%) in RPBE. Of 5 differences over 0.3 eV between those cases, r²SCAN+rVV10 had the right sign in 3, and was off by 0.45 eV (55%) on average. One reference was measured in supercritical CO₂, and one is our slope through two measured rates. No barrier of a metal precursor, or on a nitride, was checked. As a rough test of energies, one molecule's ligand exchanges in r²SCAN+rVV10 released this share of a whole cycle's measured heat, which includes the film's condensation: 72% for Al₂O₃. RPBE has no dispersion term, so can put a state that dispersion binds, as it does a large adsorbed molecule, far too high. The methods' agreement is therefore also counted without it. A value “on a cluster” is a hybrid's on the slab, corrected to the named method on a cluster that is cut from it, and so isn't independent of that hybrid's."], "members": [{"member": "1", "note": "Its own record lists a doubt. Its first exchange was kept to paired silanols, and so may be at another site than that exchange's own record has. Its path starts with a bond already parted, so its barrier may be only a later part's. It lies at whichever site of one amorphous patch its own search chose, so a difference from another member can be that of their sites.", "r²SCAN+rVV10": -0.65, "CCSD(T) on a cluster": -0.71, "HSE06-D3(BJ)": -0.61, "rev-vdW-DF2": -0.73, "RPBE": -1.28, "ωB97M-V": -0.66}, {"member": "2", "note": "Its own record lists a doubt. Its step draws two distant sites together, and its energies may be far lower at a closer pair. Its first exchange was kept to paired silanols, and so may be at another site than that exchange's own record has. It lies at whichever site of one amorphous patch its own search chose, so a difference from another member can be that of their sites.", "r²SCAN+rVV10": 0.03, "HSE06-D3(BJ)": 0.18, "rev-vdW-DF2": 0.04, "RPBE": -0.2, "ωB97M-V": 0.09}], "agreement": {"margin": 0.03, "all methods but CCSD(T) on a cluster and RPBE": {"on_each_member's_sign": {"agree": 1, "disagree": 0, "too_close_to_tell": 1}, "on_each_pair's_order": {"agree": 1, "disagree": 0}}, "all methods": {"on_each_member's_sign": {"agree": 1, "disagree": 1}, "on_each_pair's_order": {"agree": 1, "disagree": 0}}, "HSE06-D3(BJ) against r²SCAN+rVV10": {"on_each_member's_sign": {"agree": 1, "disagree": 0, "too_close_to_tell": 1}, "on_each_pair's_order": {"agree": 1, "disagree": 0}, "mean_difference": 0.095, "mean_absolute_difference_as_percent_of_the_mean_size": 27.9, "mean_absolute_difference_in_changes_between_members_as_percent_of_their_mean_size": 16.2}, "rev-vdW-DF2 against r²SCAN+rVV10": {"on_each_member's_sign": {"agree": 1, "disagree": 0, "too_close_to_tell": 1}, "on_each_pair's_order": {"agree": 1, "disagree": 0}, "mean_difference": -0.035, "mean_absolute_difference_as_percent_of_the_mean_size": 13.2, "mean_absolute_difference_in_changes_between_members_as_percent_of_their_mean_size": 13.2}, "ωB97M-V against r²SCAN+rVV10": {"on_each_member's_sign": {"agree": 1, "disagree": 0, "too_close_to_tell": 1}, "on_each_pair's_order": {"agree": 1, "disagree": 0}, "mean_difference": 0.025, "mean_absolute_difference_as_percent_of_the_mean_size": 10.3, "mean_absolute_difference_in_changes_between_members_as_percent_of_their_mean_size": 10.3}, "RPBE against r²SCAN+rVV10": {"on_each_member's_sign": {"agree": 1, "disagree": 0, "too_close_to_tell": 1}, "on_each_pair's_order": {"agree": 1, "disagree": 0}, "mean_difference": -0.43, "mean_absolute_difference_as_percent_of_the_mean_size": 126.5, "mean_absolute_difference_in_changes_between_members_as_percent_of_their_mean_size": 58.8}}}]}